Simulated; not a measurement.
{"material": "amorphous Nb₀.₉Sm₀.₁O₁.₇₅N₀.₄₄ on monolayer WSe₂", "family": "amorphous insulators on monolayer channels", "design": {"channel": "WSe2", "host": "Nb", "guest": "Sm", "share": 0.1, "nitrogen": 0.2}, "what": "one periodic stack of amorphous Nb₀.₉Sm₀.₁O₁.₇₅N₀.₄₄ and monolayer WSe₂, with two interfaces", "formula": "Nb34Sm4W12H8N18O68Se24", "method": "A stack is periodic, with one perfect trigonal prismatic sheet of 12 formula units between the two faces of a film of the insulator. The film was melted and quenched alone by the learned potential PET-MAD, with every mass set to 25 u, and four hydrogens on each face, which extra anions balance (two H₂O in an oxide). Restraints kept it within 21 Å, the anions apart, and each hydrogen on an anion near its face. That potential, with D3's dispersion, laid the sheet on the film and set the stack's height. Then r²SCAN+rVV10 relaxed its atoms for up to about eight steps at Γ, and r²SCAN at one other k-point lined up the sheet and the film's middle by the potentials at their atoms. The insulator's edges are medians over 5 cells of the glass alone, which PET-MAD quenched and r²SCAN relaxed. They are from PBE0 with 1/ε∞ of exact exchange, in one snapshot of PET-MAD's zero-point and 300 K vibrations. The sheet is cut from the 2H crystal, as r²SCAN+rVV10 relaxes that. Its edges are the free sheet's in HSE06, each moved as spin–orbit coupling moves r²SCAN's. The code is our DFT code, but for the crystal, the spin–orbit shifts and the glass's ε∞, which are VASP's.", "check_against_measurements": {"summary": "This method failed its check, against 20 barriers for holes by photoemission on MoS₂ and WS₂ of one or more layers. A change of insulator was 1.31 eV off (root mean square), where 0.5 was allowed and predicting no change gives 1.28. The values were 1.0 eV off, and the worst, one each of TiO₂ and ZnO, 2.5 eV. Three changes of channel on silica were 0.95 eV off, against 0.57. Six conduction edges by internal photoemission were from 0.4 eV too low to 1.4 eV too high. These figures are from before hydrogen was tethered to the anions in the melt. The channel's gap, which the barrier for electrons subtracts, is unchecked, as are the density, the permittivity and the bonds.", "properties": {}}, "known_limit": "Where our DFT code holds a lanthanide's 4f shell in the core, it uses pslibrary's PAW files with an added f projector. That projector was set by agreement with VASP, so a repeat in VASP isn't wholly independent.", "caveats": ["The barriers rest on the dipoles of the film's faces, which the potential and the assumed amount of hydrogen set, and the standard errors leave that out. The potential feels no long-range field, and nothing keeps a film unpolarised. So a stack's barriers are for the film's middle, between faces whose own can differ by 2 eV. An insulator that is grown on a sheet may meet it quite differently, and its screening of the sheet's gap isn't included.", "A stack has a gap if r²SCAN gives it over 0.3 eV at its one k-point. The others are averaged in, and the mean is unsound if they are the majority.", "The learned potential treated Sm as Y. DFT has Sm with its 4f shell in the core, so the edges leave out any 4f levels.", "By our own rule, a cell is partly crystallised if its cations' strongest Bragg peak is over half a perfect crystal's. Glassy ones have 0.15 to 0.4 of it, and some lie between.", "The hybrid's gaps of these glasses can miss those of real films by about 2 eV either way. Silica's is 9.9 eV against a measured 8.9 (Afanas'ev and Stesmans, 2000).", "The quick quench leaves defects in some films, such as molecules of water, or silicon with under four anions."], "this_stack": {"electron_barrier_ev": -0.109, "hole_barrier_ev": 2.278, "r2scan_gap_at_one_k_point_ev": 1.518}, "mean_of_all_stacks": {"electron_barrier_ev": -0.535, "hole_barrier_ev": 2.703, "percent_with_a_gap": 93.75}, "partly_crystallised": false, "strongest_bragg_peak_of_the_cations": 0.278, "closest_pair_across_without_hydrogen": {"atoms": "Se–O", "angstrom": 3.01}, "hydrogens_on_no_anion": 0, "oxygens_with_two_or_more_hydrogens": 0, "quench_ps": 14.4, "structure_from_learned_potential": {"lattice_angstrom": [[11.424, 0.0, 0.0], [-5.712, 9.894, 0.0], [0.0, 0.0, 28.043]], "sites_fractional": [["W", 0.1684, 0.6587, 0.0538], ["Se", 0.8344, 0.3261, 0.9934], ["Se", 0.8334, 0.3244, 0.1122], ["W", 0.3339, 0.9914, 0.0531], ["Se", 0.0026, 0.6585, 0.9951], ["Se", 0.0006, 0.658, 0.113], ["W", 0.168, 0.1582, 0.0529], ["Se", 0.8343, 0.8243, 0.9941], ["Se", 0.8326, 0.8248, 0.1121], ["W", 0.3334, 0.4909, 0.0526], ["Se", 0.0004, 0.158, 0.994], ["Se", 0.0002, 0.1581, 0.1118], ["W", 0.5002, 0.8251, 0.0527], ["Se", 0.1673, 0.4925, 0.9938], ["Se", 0.1674, 0.4908, 0.1125], ["W", 0.5003, 0.3246, 0.0528], ["Se", 0.167, 0.9907, 0.9939], ["Se", 0.1677, 0.9921, 0.1126], ["W", 0.6665, 0.6573, 0.0529], ["Se", 0.3338, 0.3245, 0.9932], ["Se", 0.3339, 0.325, 0.1121], ["W", 0.8329, 0.9915, 0.0527], ["Se", 0.5008, 0.6581, 0.9935], ["Se", 0.4992, 0.6571, 0.1115], ["W", 0.6671, 0.159, 0.0524], ["Se", 0.3335, 0.8246, 0.9937], ["Se", 0.3354, 0.8259, 0.1127], ["W", 0.8341, 0.4915, 0.0533], ["Se", 0.4999, 0.1579, 0.9933], ["Se", 0.5009, 0.1585, 0.1121], ["W", 0.0013, 0.8248, 0.0537], ["Se", 0.6678, 0.4914, 0.9937], ["Se", 0.6666, 0.4913, 0.1123], ["W", 0.0004, 0.3256, 0.0529], ["Se", 0.6669, 0.9915, 0.9931], ["Se", 0.6668, 0.9926, 0.1114], ["Nb", 0.385, 0.5875, 0.5126], ["O", 0.8814, 0.4611, 0.7149], ["N", 0.5121, 0.4067, 0.3611], ["O", 0.0972, 0.2813, 0.6124], ["Nb", 0.4903, 0.3578, 0.6768], ["N", 0.2776, 0.9325, 0.4534], ["Nb", 0.2375, 0.41, 0.655], ["O", 0.6077, 0.3138, 0.531], ["O", 0.5229, 0.5381, 0.543], ["Nb", 0.6312, 0.5762, 0.6034], ["O", 0.8822, 0.1515, 0.4138], ["Sm", 0.6692, 0.2097, 0.7212], ["O", 0.5192, 0.7857, 0.6932], ["O", 0.861, 0.1825, 0.3152], ["O", 0.9379, 0.4295, 0.8421], ["O", 0.5344, 0.0269, 0.4843], ["O", 0.5361, 0.9798, 0.8667], ["O", 0.5136, 0.1897, 0.6633], ["O", 0.4615, 0.2, 0.4161], ["O", 0.8019, 0.057, 0.5745], ["Nb", 0.618, 0.3176, 0.3595], ["Nb", 0.1647, 0.561, 0.4134], ["O", 0.8829, 0.6418, 0.7922], ["O", 0.5991, 0.5613, 0.6731], ["O", 0.6642, 0.2102, 0.8013], ["O", 0.7967, 0.6516, 0.5692], ["O", 0.5888, 0.821, 0.2055], ["O", 0.5898, 0.9249, 0.4117], ["O", 0.4264, 0.7267, 0.5543], ["Nb", 0.1762, 0.2455, 0.5041], ["Nb", 0.5473, 0.781, 0.2713], ["Nb", 0.8898, 0.0792, 0.7255], ["O", 0.3298, 0.7995, 0.6481], ["O", 0.0176, 0.5925, 0.6216], ["O", 0.2272, 0.4241, 0.5304], ["N", 0.1331, 0.4673, 0.6899], ["O", 0.6484, 0.9293, 0.3147], ["O", 0.3892, 0.9266, 0.366], ["O", 0.9775, 0.9408, 0.6101], ["O", 0.3135, 0.452, 0.3921], ["O", 0.7161, 0.7552, 0.2733], ["O", 0.4226, 0.0799, 0.576], ["O", 0.2283, 0.9755, 0.6541], ["Nb", 0.8603, 0.4963, 0.5849], ["O", 0.1072, 0.2835, 0.8839], ["Sm", 0.6362, 0.1302, 0.5473], ["O", 0.7816, 0.8803, 0.7246], ["O", 0.3734, 0.5769, 0.6296], ["Sm", 0.7642, 0.5939, 0.7278], ["O", 0.6445, 0.1561, 0.3781], ["Nb", 0.94, 0.5491, 0.3524], ["O", 0.7864, 0.425, 0.4108], ["O", 0.7957, 0.8717, 0.4684], ["O", 0.1896, 0.4786, 0.8197], ["Nb", 0.882, 0.4048, 0.4646], ["O", 0.6492, 0.7621, 0.6047], ["N", 0.902, 0.6493, 0.8937], ["O", 0.2888, 0.6296, 0.4661], ["O", 0.3973, 0.7076, 0.8852], ["Nb", 0.4584, 0.3274, 0.5408], ["Nb", 0.279, 0.7979, 0.3219], ["O", 0.9481, 0.7508, 0.6891], ["O", 0.7761, 0.4256, 0.3205], ["O", 0.0828, 0.663, 0.3119], ["O", 0.9038, 0.5189, 0.5168], ["N", 0.5092, 0.1999, 0.3074], ["Nb", 0.6451, 0.8026, 0.4267], ["Nb", 0.6806, 0.0485, 0.8303], ["N", 0.1576, 0.1971, 0.4353], ["Nb", 0.967, 0.6141, 0.8417], ["O", 0.8421, 0.1647, 0.8642], ["Nb", 0.3645, 0.8089, 0.7183], ["O", 0.2881, 0.6628, 0.3614], ["Nb", 0.8059, 0.8007, 0.3302], ["N", 0.4166, 0.7506, 0.7776], ["O", 0.4447, 0.9903, 0.7172], ["O", 0.685, 0.8784, 0.8229], ["O", 0.2107, 0.9244, 0.3088], ["N", 0.4731, 0.3768, 0.6069], ["O", 0.7247, 0.4705, 0.6286], ["O", 0.1727, 0.7173, 0.7296], ["O", 0.2682, 0.1817, 0.5414], ["N", 0.0486, 0.9377, 0.4046], ["O", 0.8721, 0.6906, 0.3465], ["Nb", 0.0911, 0.8288, 0.4484], ["O", 0.8153, 0.934, 0.381], ["Nb", 0.6211, 0.7966, 0.7624], ["O", 0.5503, 0.9669, 0.6135], ["Nb", 0.453, 0.0246, 0.4284], ["Nb", 0.9645, 0.053, 0.4381], ["O", 0.2471, 0.1818, 0.3489], ["O", 0.0479, 0.4079, 0.4555], ["O", 0.0093, 0.8346, 0.503], ["N", 0.9935, 0.0948, 0.5051], ["Nb", 0.0476, 0.5696, 0.6889], ["N", 0.3223, 0.3369, 0.6934], ["Nb", 0.4035, 0.0145, 0.6351], ["N", 0.8371, 0.1624, 0.6778], ["Nb", 0.4957, 0.7781, 0.622], ["Nb", 0.4612, 0.5427, 0.3489], ["N", 0.8342, 0.3165, 0.5911], ["Nb", 0.9022, 0.2034, 0.6128], ["Nb", 0.0442, 0.9292, 0.6672], ["O", 0.1682, 0.7192, 0.8379], ["O", 0.024, 0.4479, 0.3639], ["O", 0.9723, 0.2144, 0.7785], ["O", 0.392, 0.8159, 0.2716], ["Nb", 0.0076, 0.3114, 0.835], ["N", 0.6258, 0.6964, 0.37], ["Nb", 0.1276, 0.0044, 0.3417], ["O", 0.6899, 0.036, 0.7587], ["O", 0.971, 0.963, 0.3068], ["N", 0.391, 0.366, 0.4763], ["N", 0.0568, 0.6471, 0.4179], ["Nb", 0.2943, 0.6634, 0.8291], ["N", 0.0369, 0.0667, 0.7034], ["O", 0.785, 0.2434, 0.4896], ["N", 0.4423, 0.5973, 0.2871], ["Sm", 0.8651, 0.8797, 0.5456], ["O", 0.6092, 0.3723, 0.7292], ["O", 0.5264, 0.6622, 0.4644], ["O", 0.6177, 0.6407, 0.7689], ["Nb", 0.3491, 0.3001, 0.4141], ["Nb", 0.7467, 0.0722, 0.3639], ["H", 0.4287, 0.202, 0.2934], ["H", 0.8623, 0.1675, 0.2816], ["H", 0.5154, 0.1199, 0.2951], ["H", 0.6594, 0.8079, 0.1923], ["H", 0.4591, 0.8065, 0.8875], ["H", 0.851, 0.6777, 0.9157], ["H", 0.0598, 0.2161, 0.9082], ["H", 0.645, 0.2681, 0.8206]]}, "structure_after_r2scan": {"lattice_angstrom": [[11.424, 0.0, 0.0], [-5.712, 9.894, 0.0], [0.0, 0.0, 28.043]], "sites_fractional": [["W", 0.1892, 0.6484, 0.0456], ["Se", 0.8551, 0.3159, 0.9849], ["Se", 0.855, 0.3146, 0.1042], ["W", 0.3548, 0.9817, 0.045], ["Se", 0.0238, 0.6483, 0.9859], ["Se", 0.0217, 0.6482, 0.1049], ["W", 0.188, 0.1478, 0.0445], ["Se", 0.8552, 0.8151, 0.9858], ["Se", 0.855, 0.8154, 0.1043], ["W", 0.3542, 0.4808, 0.0448], ["Se", 0.0204, 0.1476, 0.9851], ["Se", 0.0213, 0.1482, 0.104], ["W", 0.5219, 0.8154, 0.0449], ["Se", 0.1887, 0.4827, 0.9855], ["Se", 0.1879, 0.4806, 0.1047], ["W", 0.521, 0.3145, 0.0449], ["Se", 0.1882, 0.9808, 0.9852], ["Se", 0.1883, 0.9821, 0.1045], ["W", 0.6883, 0.6476, 0.045], ["Se", 0.3547, 0.3148, 0.9851], ["Se", 0.354, 0.3139, 0.1043], ["W", 0.8539, 0.9816, 0.0446], ["Se", 0.5218, 0.6479, 0.9855], ["Se", 0.5212, 0.6476, 0.1042], ["W", 0.6884, 0.1483, 0.0444], ["Se", 0.3546, 0.8152, 0.9857], ["Se", 0.356, 0.8158, 0.1049], ["W", 0.8553, 0.4818, 0.045], ["Se", 0.521, 0.148, 0.9851], ["Se", 0.5221, 0.1483, 0.1044], ["W", 0.0222, 0.8148, 0.0451], ["Se", 0.6878, 0.4805, 0.9856], ["Se", 0.6881, 0.481, 0.1046], ["W", 0.0216, 0.3154, 0.0446], ["Se", 0.6874, 0.9812, 0.9848], ["Se", 0.6886, 0.9825, 0.1043], ["Nb", 0.3915, 0.633, 0.5229], ["O", 0.8661, 0.4404, 0.71], ["N", 0.5252, 0.4231, 0.363], ["O", 0.0918, 0.2861, 0.6083], ["Nb", 0.4858, 0.3686, 0.6702], ["N", 0.28, 0.9799, 0.4352], ["Nb", 0.2333, 0.428, 0.6457], ["O", 0.6227, 0.3015, 0.548], ["O", 0.5338, 0.5984, 0.5419], ["Nb", 0.627, 0.5925, 0.5968], ["O", 0.9013, 0.1864, 0.4118], ["Sm", 0.6704, 0.2162, 0.715], ["O", 0.4869, 0.774, 0.6967], ["O", 0.8715, 0.2074, 0.3128], ["O", 0.9064, 0.4172, 0.8442], ["O", 0.4946, 0.0201, 0.4856], ["O", 0.5037, 0.9843, 0.8615], ["O", 0.4967, 0.1924, 0.6617], ["O", 0.4989, 0.2301, 0.4171], ["O", 0.7833, 0.0324, 0.5729], ["Nb", 0.6265, 0.3312, 0.358], ["Nb", 0.167, 0.5777, 0.4235], ["O", 0.8768, 0.6369, 0.7894], ["O", 0.5821, 0.5667, 0.6667], ["O", 0.6507, 0.2091, 0.7964], ["O", 0.7945, 0.674, 0.5695], ["O", 0.5903, 0.8073, 0.2098], ["O", 0.6212, 0.967, 0.4186], ["O", 0.4492, 0.795, 0.5581], ["Nb", 0.1861, 0.2589, 0.5112], ["Nb", 0.5625, 0.7866, 0.2763], ["Nb", 0.8647, 0.0538, 0.7334], ["O", 0.3132, 0.8053, 0.6471], ["O", 0.9809, 0.5637, 0.6157], ["O", 0.2537, 0.4476, 0.5302], ["N", 0.1397, 0.4939, 0.6826], ["O", 0.6578, 0.9481, 0.3175], ["O", 0.4083, 0.9061, 0.3732], ["O", 0.9639, 0.9892, 0.6216], ["O", 0.3454, 0.461, 0.4101], ["O", 0.7388, 0.7775, 0.2843], ["O", 0.4033, 0.0714, 0.5765], ["O", 0.2116, 0.9851, 0.655], ["Nb", 0.8154, 0.4406, 0.582], ["O", 0.0765, 0.272, 0.8872], ["Sm", 0.6231, 0.0948, 0.5496], ["O", 0.7467, 0.8498, 0.7291], ["O", 0.3659, 0.5949, 0.616], ["Sm", 0.7422, 0.6204, 0.7296], ["O", 0.6445, 0.163, 0.3737], ["Nb", 0.9485, 0.555, 0.3535], ["O", 0.7887, 0.4279, 0.4109], ["O", 0.8092, 0.8953, 0.4727], ["O", 0.1586, 0.4663, 0.8224], ["Nb", 0.8704, 0.3859, 0.4635], ["O", 0.647, 0.7774, 0.614], ["N", 0.8726, 0.6405, 0.892], ["O", 0.2778, 0.6585, 0.4779], ["O", 0.3869, 0.6845, 0.8847], ["Nb", 0.4363, 0.2585, 0.5496], ["Nb", 0.2872, 0.7848, 0.3293], ["O", 0.93, 0.7458, 0.6815], ["O", 0.7894, 0.4359, 0.3201], ["O", 0.0945, 0.6514, 0.3129], ["O", 0.8721, 0.4909, 0.5162], ["N", 0.5129, 0.2119, 0.3064], ["Nb", 0.6584, 0.8311, 0.4327], ["Nb", 0.6516, 0.0441, 0.8297], ["N", 0.1685, 0.2057, 0.4411], ["Nb", 0.9461, 0.605, 0.8426], ["O", 0.8083, 0.1541, 0.8674], ["Nb", 0.3276, 0.799, 0.7189], ["O", 0.2919, 0.6439, 0.369], ["Nb", 0.8312, 0.8191, 0.34], ["N", 0.3776, 0.7426, 0.779], ["O", 0.4132, 0.9834, 0.7165], ["O", 0.6433, 0.8673, 0.8259], ["O", 0.2197, 0.9133, 0.3239], ["N", 0.4656, 0.3847, 0.5962], ["O", 0.7047, 0.4671, 0.6246], ["O", 0.1384, 0.7186, 0.7243], ["O", 0.2306, 0.1621, 0.5533], ["N", 0.0254, 0.9357, 0.4098], ["O", 0.8893, 0.6981, 0.3513], ["Nb", 0.103, 0.8528, 0.4499], ["O", 0.8251, 0.9607, 0.3837], ["Nb", 0.5801, 0.784, 0.7656], ["O", 0.5508, 0.9861, 0.6277], ["Nb", 0.4707, 0.0431, 0.4239], ["Nb", 0.9742, 0.0843, 0.4414], ["O", 0.2706, 0.1866, 0.3605], ["O", 0.0505, 0.4227, 0.4658], ["O", 0.0491, 0.8673, 0.51], ["N", 0.9937, 0.1306, 0.5075], ["Nb", 0.0226, 0.5655, 0.6819], ["N", 0.316, 0.3517, 0.6831], ["Nb", 0.3829, 0.0096, 0.6395], ["N", 0.8406, 0.1384, 0.6801], ["Nb", 0.4971, 0.7947, 0.6269], ["Nb", 0.4773, 0.561, 0.3607], ["N", 0.8204, 0.2813, 0.5988], ["Nb", 0.897, 0.1702, 0.6143], ["Nb", 0.0283, 0.9322, 0.6721], ["O", 0.1469, 0.7083, 0.845], ["O", 0.0218, 0.453, 0.3769], ["O", 0.9391, 0.1982, 0.7829], ["O", 0.3999, 0.8122, 0.2787], ["Nb", 0.9745, 0.2979, 0.8398], ["N", 0.6462, 0.7143, 0.38], ["Nb", 0.1475, 0.008, 0.3539], ["O", 0.6681, 0.0209, 0.7571], ["O", 0.0, 0.9761, 0.3155], ["N", 0.4021, 0.3237, 0.489], ["N", 0.0744, 0.6761, 0.4193], ["Nb", 0.2682, 0.6486, 0.8333], ["N", 0.0144, 0.0275, 0.7237], ["O", 0.7645, 0.2213, 0.4861], ["N", 0.4609, 0.6092, 0.2971], ["Sm", 0.8917, 0.8997, 0.5483], ["O", 0.5986, 0.3854, 0.7231], ["O", 0.5133, 0.7069, 0.4677], ["O", 0.5703, 0.6249, 0.7726], ["Nb", 0.3635, 0.3013, 0.4217], ["Nb", 0.7614, 0.0925, 0.3614], ["H", 0.4352, 0.2193, 0.2926], ["H", 0.8692, 0.1992, 0.2786], ["H", 0.5145, 0.1301, 0.2932], ["H", 0.6047, 0.7484, 0.1889], ["H", 0.4617, 0.7773, 0.888], ["H", 0.816, 0.6735, 0.9086], ["H", 0.0406, 0.2125, 0.915], ["H", 0.628, 0.2654, 0.8153]]}, "definitions": "The barrier for holes is the channel's valence edge less the insulator's, and that for electrons is the insulator's conduction edge less the channel's. By our own rule, the glass's valence edge passes over one filled level for every 20 anions, which in oxides usually puts it 0.2 to 0.7 eV under the highest, and with nitrogen can put it further. Its conduction edge passes over up to as many empty levels that are spread over fewer than ten atoms.", "run_times": ["r²SCAN and HSE06 on the channel in our DFT code, 2 runs (3 to 12 atoms): 24 to 45 s each on 16 vCPUs (AMD EPYC, Intel Xeon).", "melt, quench and vibrations of the glass with PET-MAD, 6 runs (102 atoms): 1,970 to 2,601 s each on 4 vCPUs (AMD EPYC).", "r²SCAN relaxation of the glass in our DFT code, 5 runs (102 atoms): 301 to 576 s each on 16 vCPUs (AMD EPYC).", "levels of the glass in our DFT code, once with HSE06 and twice with dielectric-dependent PBE0, 5 runs (102 atoms): 281 to 441 s each on 16 vCPUs (AMD EPYC, Intel Xeon).", "r²SCAN relaxation of the glass in our DFT code, with no result: 318 s on 16 vCPUs (AMD EPYC).", "melt and quench of the film with PET-MAD, 16 runs (132 atoms): 1,771 to 2,637 s each on 4 vCPUs (AMD EPYC).", "relaxation of the sheet on the film with PET-MAD and D3, 16 runs (168 atoms): 226 to 807 s each on 4 vCPUs (AMD EPYC, Intel Xeon).", "r²SCAN+rVV10 relaxation of the stack in our DFT code, 16 runs (168 atoms): 99 to 246 s each on 16 vCPUs (AMD EPYC, Intel Xeon)."]}